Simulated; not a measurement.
{"formula": "CsGdO2", "space_group": "P6_3/mmc", "property": "orbital make-up of the electronic states", "method": {"name": "r²SCAN, with Löwdin's projections of the states", "program": "our DFT code", "known_error": "In our tests on 61 crystals, our DFT code and VASP agreed within 0.05 eV on a centre and 1 point on a share nine times in ten, but another choice of orbitals often changes a share by 10 to 60% of itself, and typically moves a centre by 0.1 eV, or by 0.3 for an early metal's d and 0.7 for a metal's p."}, "notes": ["Our DFT code projects the states on free atoms' orbitals, made orthogonal by Löwdin's method, and our own script averages over energy, so counts and shares are approximate.", "A shell's centre is the mean energy of the middle 80% of its filled states, over all its element's atoms, and its marks are the means around their 10% and 90% points. Its count includes its share of the bonds, so a formally empty shell has one too.", "What a shell has below the lowest energy that is counted, as in the 2s bands of N, O and F, is left out, so its count can be short.", "r²SCAN puts Gd's filled 4f states about 3 eV too high, and its empty ones too low.", "Energies are from the valence-band top, and states are counted down to −12 eV, or −17 for Cs 5p. A shell may have gaps between its marks, so its centre is a mean and needn't be a level. Weight in a distant band can pull a mark far out, and the centre too.", "The shares of the highest filled and the lowest empty state are means over any states that are degenerate with them. Those within 0.3 eV can differ, since a flatter band nearby can outweigh that state.", "The empty d shell of Cs isn't projected on, so the other atoms' shares take in part of that weight.", "The d shell of Gd is wide enough to take in part of the neighbours' states, so its weight in the filled states can be too high.", "These states are calculated without spin–orbit coupling, which would split Cs 5p and Gd 4f.", "The remaining notes are on the crystal's structure and ground state.", "The gap in r²SCAN is typically 20 to 30% too narrow, by our tests.", "r²SCAN can choose the wrong magnetic order, or give one to a crystal that really has none."], "caution": "Some of these results are doubtful; see the notes after them.", "structure": {"cell": {"a": 3.589, "c": 13.691}, "sites": [["Cs", "2c", "1/3", "2/3", 0.25], ["Gd", "2a", 0, 0, 0], ["O", "4f", "1/3", "2/3", 0.5834]], "relaxed_in": "r²SCAN", "starting_structure": "a calculated one from the Materials Project"}, "values": {"filled_shells": {"Cs 5p": {"electrons_per_atom": 5.9, "centre_eV": -7.99, "lower_mark_eV": -9.3, "upper_mark_eV": -7.0}, "Gd 5d": {"electrons_per_atom": 1.2, "centre_eV": -1.7, "lower_mark_eV": -3.1, "upper_mark_eV": -0.8}, "Gd 4f": {"electrons_per_atom": 7.1, "centre_eV": -2.17, "lower_mark_eV": -2.4, "upper_mark_eV": -1.5}, "O 2p": {"electrons_per_atom": 5.0, "centre_eV": -1.2, "lower_mark_eV": -2.3, "upper_mark_eV": -0.3}}, "shares_within_0.3_eV_of_the_valence_band_top_percent": {"O 2p": 83, "Gd 4f": 12, "Gd 5d": 1, "the rest": 5}, "shares_within_0.3_eV_of_the_conduction_band_bottom_percent": {"Gd 5d": 31, "O 2p": 1, "Gd 4f": 1, "the rest": 67}, "shares_of_the_highest_filled_state_percent": {"O 2p": 83, "Gd 4f": 12, "the rest": 6}, "shares_of_the_lowest_empty_state_percent": {"Gd 5d": 32, "O 2p": 1, "the rest": 67}}, "ground_state": {"method": "r²SCAN", "program": "our DFT code", "energy_above_hull_meV_per_atom": 0, "magnetic_order": "antiferromagnetic"}, "notes_on_the_results": {"notes": ["The highest energy at which Cs 5p holds most of the states is −6.71 eV, and the next band begins 3.95 eV above that.", "The rest of the states lies in shells that aren't named, such as most elements' outer s, or in no orbital, as between the atoms. At the conduction-band bottom it is so large that the named shells are a poor description. Most metals' empty p shells aren't projected on, so their neighbours' counts and shares take in part of that weight."]}, "run_times": {"this_property": ["Our DFT code, r²SCAN single point with density of states (16 atoms, 84 k-points, 576-point k-mesh for the density of states, spin-polarised): 2.7 min on 16 vCPUs (Intel Xeon)."]}}